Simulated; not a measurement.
{"formula": "LuIrZn4", "space_group": "F-43m", "property": "electric field gradients and quadrupole couplings", "method": {"name": "r²SCAN", "program": "dft", "known_error": "In our tests on 74 crystals, 83 quadrupole couplings of various elements lay typically 10% from the measured ones, and within 25% four times in five, though small ones can be far off."}, "notes": ["The gradients are for atoms at rest. Vzz is the tensor's principal value of largest size. A coupling is the size of eQVzz/h, for the isotope's tabulated quadrupole moment Q (Stone, IAEA, INDC(NDS)-0833, 2021).", "Spin–orbit coupling is left out, which can move the gradients at and beside Lu and Ir. In our tests it moved some heavy elements' by next to nothing, and Bi's in Bi₂Se₃ by over half.", "The remaining notes are on the crystal's structure and ground state.", "In an intermetallic compound, boride, carbide or silicide of a transition metal, the gap in r²SCAN can be too wide as well as too narrow."], "structure": {"cell": {"a": 7.078}, "sites": [["Lu", "4a", 0, 0, 0], ["Ir", "4c", 0.25, 0.25, 0.25], ["Zn", "16e", 0.6241, 0.6241, 0.6241]], "relaxed_in": "r²SCAN", "starting_structure": "a calculated one from the Alexandria database"}, "values": {"sites": {"Lu": {"Vzz_1e21_V_per_m2": 0.0}, "Ir": {"Vzz_1e21_V_per_m2": 0.0}, "Zn": {"Vzz_1e21_V_per_m2": -1.59, "asymmetry": 0.0, "Vzz_axis": "along ⟨111⟩", "isotope": "67Zn", "quadrupole_coupling_size_MHz": 4.68, "highest_NQR_line_MHz": 1.41}}}, "ground_state": {"method": "r²SCAN", "program": "dft", "energy_above_hull_meV_per_atom": 0, "magnetic_order": "none"}, "notes_on_the_results": {"notes": ["Among the atoms of Zn, Vzz lies along 4 different directions."]}, "run_times": {"this_property": ["r²SCAN single point with electric field gradients (6 atoms, 432 k-points): 9 s on 4 vCPUs (Intel Xeon)."]}}